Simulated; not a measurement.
{"formula": "BaCaCo2F8", "space_group": "P-1", "property": "Bader charges", "method": {"name": "r²SCAN+U (U = 2.3 eV on Co), with Bader's analysis of the density", "program": "our DFT code", "known_error": "In our tests on over 100 crystals, our DFT code's and VASP's mean charges of an element differed by 0.01 e in the median, and by about 0.3 e at most, in perchlorates, where our DFT code's match a calculation with all the electrons."}, "notes": ["A Bader charge is not an oxidation state: in a salt it's usually smaller, and in an alloy it also counts how the atoms share the space.", "Our own script averages the atoms' charges, and gives any maximum of the density on a bond between two like atoms of a non-metal or metalloid to those atoms.", "The remaining notes are on the crystal's structure and ground state.", "In our tests on five chlorides and bromides, the gap in r²SCAN with a U was up to 1.5 eV too narrow. We have tested no fluoride, whose gap may be several eV too narrow.", "r²SCAN+U can choose the wrong magnetic order, or give one to a crystal that really has none."], "structure": {"cell": {"a": 4.018, "b": 5.278, "c": 8.448, "alpha": 84.27, "beta": 89.78, "gamma": 82.49}, "sites": [["Ba", "1a", 0, 0, 0], ["Ca", "1b", 0, 0, 0.5], ["Co", "2i", 0.4321, 0.4559, 0.6911], ["F", "2i", 0.0641, 0.701, 0.3106], ["F", "2i", 0.121, 0.7631, 0.7399], ["F", "2i", 0.4461, 0.2611, 0.4898], ["F", "2i", 0.447, 0.2822, 0.9082]], "relaxed_in": "r²SCAN+U (U = 2.3 eV on Co)", "starting_structure": "a calculated one from the Alexandria database"}, "values": {"mean_charges_e": {"Ba": 1.74, "Ca": 1.7, "Co": 1.54, "F": -0.81}, "mean_basin_volumes_Å3": {"Ba": 24.4, "Ca": 11.5, "Co": 10.7, "F": 14.7}}, "ground_state": {"method": "r²SCAN+U", "program": "our DFT code", "energy_above_hull_meV_per_atom": 82, "magnetic_order": "antiferromagnetic"}, "run_times": {"this_property": ["Our DFT code, r²SCAN+U single point with Bader charges (24 atoms, 120 k-points, spin-polarised): 50 s on 16 vCPUs (AMD EPYC)."]}}